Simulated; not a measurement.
{"formula": "Cu2MgSiSe2S2", "space_group": "Fmm2", "property": "dielectric response", "method": {"name": "r²SCAN perturbation theory, at 0 K", "program": "dft"}, "notes": ["Our six compounds of Cu had electronic permittivities 15 to 38% too high.", "The indices and the reflectance, at normal incidence, hold well below the gap and above the vibrations, and the polarisability is by Clausius and Mossotti's relation. A single permittivity is a mean over directions, and the single index and the reflectance follow from the mean electronic permittivity. The principal indices are listed lowest first, and the birefringence is their spread.", "Tensors have x along a and y in the plane of a and b, and a Born tensor is that of the atom at its site's listed position, with a row for each direction of the field.", "The listed frequencies are harmonic, at Γ and transverse, with each degenerate set given once. Stability away from Γ wasn't calculated.", "The static permittivity is for a cell that keeps its shape, so it leaves out any part from a piezoelectric strain.", "The remaining notes are on the crystal's structure and ground state.", "r²SCAN puts Cu's and Ag's filled d levels too high, so such a compound's gap is typically 0.6 to 1.1 eV too narrow, and can close."], "caution": "Some of these results are doubtful; see the notes after them.", "structure": {"cell": {"a": 7.811, "b": 7.832, "c": 10.548}, "sites": [["Cu", "8b", 0.25, 0.25, 0], ["Mg", "4a", 0, 0, 0.2234], ["Si", "4a", 0, 0, 0.7328], ["Se", "8c", 0, 0.2318, 0.864], ["S", "8d", 0.2214, 0, 0.6101]], "relaxed_in": "r²SCAN", "starting_structure": "a calculated one from the Open Quantum Materials Database"}, "values": {"static_permittivity": 8.78, "electronic_permittivity": 6.59, "ionic_permittivity": 2.2, "refractive_index": 2.57, "principal_refractive_indices": [2.503, 2.558, 2.637], "birefringence": 0.135, "reflectance_below_the_gap": 0.193, "electronic_polarisability_Å3_per_formula_unit": 25.1, "static_permittivity_tensor": [[8.55, 0, 0], [0, 8.94, 0], [0, 0, 8.86]], "electronic_permittivity_tensor": [[6.26, 0, 0], [0, 6.54, 0], [0, 0, 6.96]], "born_charges_e": [{"site": "Cu", "mean": 0.72, "tensor": [[0.82, 0.14, 0], [-0.07, 0.63, 0], [0, 0, 0.7]]}, {"site": "Mg", "mean": 2.18, "tensor": [[2.38, 0, 0], [0, 2.36, 0], [0, 0, 1.8]]}, {"site": "Si", "mean": 2.85, "tensor": [[2.59, 0, 0], [0, 2.58, 0], [0, 0, 3.38]]}, {"site": "Se", "mean": -1.51, "tensor": [[-1.02, 0, 0], [0, -1.97, -0.19], [0, -0.41, -1.54]]}, {"site": "S", "mean": -1.72, "tensor": [[-2.29, 0, 0.23], [0, -1.12, 0], [0.58, 0, -1.75]]}], "infrared_active_frequencies_cm-1": [67, 84, 106, 112, 130, 155, 173, 182, 228, 240, 269, 279, 282, 318, 339, 405, 462, 467], "permittivity_that_each_adds": [0.09, 0.02, 0.0, 0.01, 0.0, 0.19, 0.03, 0.19, 0.01, 0.0, 0.45, 0.05, 0.02, 0.33, 0.1, 0.17, 0.31, 0.21], "other_optical_frequencies_cm-1": [77, 187, 300], "highest_polar_longitudinal_frequency_cm-1": 494}, "ground_state": {"method": "r²SCAN", "program": "dft", "energy_above_hull_meV_per_atom": 25, "magnetic_order": "none"}, "notes_on_the_results": {"notes": ["The k-mesh may be coarse for the vibrations. It wasn't refined further, since a small error in their forces would change the static permittivity by under 4%.", "Of the 2.20 that the ions add to the mean permittivity, 0.45 comes from the vibration at 269 cm⁻¹ (kinetic energy 41% Mg, 38% S, 11% Se and 11% Cu), 0.33 from that at 318 cm⁻¹ (59% Mg and 40% S) and 0.31 from that at 462 cm⁻¹ (65% Si and 31% S). The lowest vibration that adds 0.1 or more is at 155 cm⁻¹ (55% Cu and 32% Se), and adds 0.19. The polar vibrations' mean frequency, weighted by what each adds and taken over inverse squares, is 252 cm⁻¹. That leaves out those under 84 cm⁻¹, which together add only 0.09.", "The lowest optical vibration's kinetic energy is 45% Cu, 39% Se and 10% Mg, and the highest one's 58% Si and 41% S."], "on_the_method": {"known_error": "In our tests against measurements, in r²SCAN, electronic permittivities over 5, in transition metals' compounds, were typically 16% too high (12 crystals), and static ones under 20 in those compounds were 13% off (10, mostly measured at room temperature)."}}, "run_times": {"this_property": ["r²SCAN DFPT Γ-point phonons, permittivity and Born charges with their ground state (8 atoms, 96 k-points, further k-points of its own for the field's response): 42 s on 16 vCPUs (AMD EPYC)."]}}